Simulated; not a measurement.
{"formula": "Tl2Ag2PdO6", "space_group": "C2/m", "property": "refractive index and optical absorption", "method": {"name": "r²SCAN by independent particles, moved to HSE06's gap, without excitons, local fields, phonons or spin–orbit coupling", "program": "dft", "known_error": "In our tests on 54 crystals with direct gaps over 1.2 eV, it missed the refractive index measured below the gap by 3% on average, while Abbe numbers were about a quarter too high, and absorption near the edge was often only half the measured."}, "notes": ["The onsets share the error of HSE06's gap. We have no test on such crystals, and in our tests on nine compounds of Pd, Pt or Ir without moments, none an oxide, fluoride or chloride, HSE06 missed the measured gap by 0.3 eV on average, either way.", "The remaining notes are on the crystal's structure and ground state.", "r²SCAN puts Cu's and Ag's filled d levels too high, so such a compound's gap is typically 0.8 to 1.5 eV too narrow, and can close."], "caution": "Some of these results are doubtful; see the notes after them.", "values": {"refractive_index_at_long_wavelengths": 2.49, "electronic_permittivity": 6.19, "refractive_index_at_589_nm": 2.76, "refractive_index_at_589_nm_by_polarisation": {"at 31° from c": 2.56, "at 30° from a": 2.84, "along b": 2.88}, "birefringence_at_long_wavelengths": 0.222, "birefringence_at_589_nm": 0.324, "abbe_number": null, "onset_of_direct_absorption_at_1_per_μm_eV": 2.33, "onset_above_band_gap_eV": 0.97, "onset_of_direct_absorption_at_10_per_μm_eV": 2.83, "direct_absorption_at_589_nm_per_μm": 0.22, "efficiency_of_an_ideal_solar_cell_0.5_μm_thick_by_direct_absorption_percent": 11.7}, "structure": {"cell": {"a": 5.766, "b": 9.875, "c": 6.081, "beta": 90.12}, "sites": [["Tl", "4g", 0, 0.3372, 0], ["Ag", "4h", 0, 0.1502, 0.5], ["Pd", "2a", 0, 0, 0], ["O", "4i", 0.2959, 0, 0.1704], ["O", "8j", 0.1368, 0.1504, 0.8202]], "relaxed_in": "r²SCAN", "starting_structure": "a calculated one from the Alexandria database"}, "ground_state": {"method": "r²SCAN", "program": "dft", "energy_above_hull_meV_per_atom": 60, "magnetic_order": "none"}, "notes_on_the_results": {"notes": ["Every transition is moved up by 0.82 eV, which makes the least direct gap 1.43 eV, as in HSE06. The band gap in HSE06 is 1.36 eV, and without phonons nothing is absorbed between the two.", "The transition across r²SCAN's least direct gap, at Γ, is weak: its Kane energy 2|p|²/m is 0.02 eV, as a mean over polarisations. The first transition at that point whose mean Kane energy is 1 eV or more lies 2.01 eV higher.", "Direct absorption that is under 1 per μm, but can still matter in a thick piece, begins at the least direct gap of 1.43 eV.", "Some polarisation reaches 1 per μm at 2.31 eV, and at 2.43 eV all of them do, a spread of 0.12 eV. The first polarisation lies at 40° from a and the last at 31° from c, 80° apart.", "Up to 8 eV, the mean ε₂, smoothed by 0.1 eV, has peaks of 3.7 at 3.0 eV, 8.4 at 3.9 eV and 5.6 at 6.3 eV.", "Light of 589 nm lies above the direct gap, so the index there is the real part of a complex one, which we haven't tested and which can change fast with the wavelength. The mean index rises by 0.3593 from 656 to 486 nm, for an Abbe number of 4.9, which doesn't count, since the crystal absorbs at or near those wavelengths.", "Sunlight (AM1.5G) offers 34.4 mA/cm² above the band gap of 1.36 eV, of which a film 500 nm thick on a mirror, with no reflection at its front, absorbs 12.2 by direct transitions. With only the radiative loss of a perfect absorber with that gap, a film's efficiency would be 11.7%. That is as uncertain as the absorption near the edge.", "The shift exceeds the gap that it corrects, so the strength of the absorption near the edge is uncertain. If p, d or f levels of Tl form a band edge, spin–orbit coupling mixes them, which can brighten a weak or forbidden transition, though not one that parity forbids, and can shrink the spread between polarisations."]}, "run_times": {"this_property": ["HSE06 single point with band energies (11 atoms, 90 k-points, bands at 5 k-points): 22 s on 16 vCPUs (Intel Xeon).", "r²SCAN single point with independent-particle optics (11 atoms, 180 k-points, 45-point k-mesh for the optics, 101 bands, k·p interpolation between the k-points): 97 s on 4 vCPUs (Intel Xeon).", "r²SCAN single point with independent-particle optics (11 atoms, 180 k-points, 1 k-point for the optics, 21 empty bands): 42 s on 4 vCPUs (Intel Xeon).", "Together these used 15 vCPU-minutes."]}}